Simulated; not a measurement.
{"formula": "Rh5Be6Zn", "space_group": "Immm", "property": "electric field gradients and quadrupole couplings", "method": {"name": "r²SCAN", "program": "dft", "known_error": "In our tests on 74 crystals, 83 quadrupole couplings of various elements lay typically 10% from the measured ones, and within 25% four times in five, though small ones can be far off."}, "notes": ["The gradients are for atoms at rest. Vzz is the tensor's principal value of largest size. A coupling is the size of eQVzz/h, for the isotope's tabulated quadrupole moment Q (Stone, IAEA, INDC(NDS)-0833, 2021). A site's number counts its element's sites in the structure's order."], "caution": "Some of these results are doubtful; see the notes after them.", "values": {"sites": {"Rh1": {"Vzz_1e21_V_per_m2": 7.91, "asymmetry": 0.03}, "Rh2": {"Vzz_1e21_V_per_m2": -3.2, "asymmetry": 0.17}, "Rh3": {"Vzz_1e21_V_per_m2": 1.77, "asymmetry": 0.33}, "Be1": {"Vzz_1e21_V_per_m2": 0.18, "asymmetry": 0.35, "isotope": "9Be", "quadrupole_coupling_size_MHz": 0.227, "highest_NQR_line_MHz": 0.116}, "Be2": {"Vzz_1e21_V_per_m2": 0.16, "asymmetry": 0.05, "isotope": "9Be", "quadrupole_coupling_size_MHz": 0.2, "highest_NQR_line_MHz": 0.1}, "Zn": {"Vzz_1e21_V_per_m2": -3.32, "asymmetry": 0.95, "Vzz_axis": "along a", "isotope": "67Zn", "quadrupole_coupling_size_MHz": 9.81, "highest_NQR_line_MHz": 2.62}}}, "structure": {"cell": {"a": 3.899, "b": 5.603, "c": 11.591}, "sites": [["Rh", "2a", 0, 0, 0], ["Rh", "4i", 0, 0, 0.3506], ["Rh", "4j", 0.5, 0, 0.1712], ["Be", "4h", 0, 0.2829, 0.5], ["Be", "8l", 0, 0.233, 0.1756], ["Zn", "2d", 0.5, 0, 0.5]], "relaxed_in": "r²SCAN", "starting_structure": "a calculated one from the Alexandria database"}, "ground_state": {"method": "r²SCAN", "program": "dft", "energy_above_hull_meV_per_atom": 0, "magnetic_order": "none"}, "notes_on_the_results": {"notes": ["At Rh1, Rh2, Rh3, Be1 and Be2, a coarser mesh of k-points may change the gradient by up to a quarter, or by 0.04 × 10²¹ V/m² where it is small.", "Where the asymmetry is near 1, Vzz's sign and axis say little."]}, "run_times": {"this_property": ["r²SCAN single point with electric field gradients (12 atoms, 1,536 k-points): 14 s on 16 vCPUs (Intel Xeon).", "r²SCAN single point with electric field gradients (12 atoms, 648 k-points): 35 s on 4 vCPUs (Intel Xeon).", "Together these used 6.1 vCPU-minutes."]}}